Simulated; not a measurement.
{"formula": "Bi2ZnO4", "space_group": "C2/m", "property": "lattice thermal conductivity", "of": {"temperature_K": 600}, "method": {"name": "the phonons' Boltzmann equation with three-phonon, four-phonon and isotope scattering, and wave-like tunnelling between branches, on forces from r²SCAN+rVV10", "program": "The DFT code, phono3py 4.13 and FourPhonon 1.3, with our own scripts for the force constants", "known_error": "In our tests near 300 K, some in PBEsol, crystals that were too anharmonic for this method or had imaginary modes came out at 0.3 to 4 times the measured value."}, "notes": ["The crystal is taken as perfectly ordered, and any mixing of its elements on one kind of site, as in a solid solution, would usually lower the conductivity, and greatly if their masses differ widely.", "Wavevectors q are in the reciprocal axes of the conventional cell.", "The vibrations are calculated without spin–orbit coupling, which can shift them with such heavy atoms.", "The remaining notes are on the crystal's structure and ground state.", "The gap of an oxide of Zn, Cd, In or tetravalent Sn in r²SCAN+rVV10 is often half the real one."], "caution": "Some of these results are doubtful; see the notes after them.", "values": {"conductivity_W_per_m_K": null}, "structure": {"cell": {"a": 10.231, "b": 3.401, "c": 6.598, "beta": 116.25}, "sites": [["Bi", "4i", 0.1994, 0, 0.7242], ["Zn", "2a", 0, 0, 0], ["O", "4i", 0.17, 0, 0.3027], ["O", "4i", 0.3763, 0, 0.0579]], "relaxed_in": "r²SCAN+rVV10", "starting_structure": "a calculated one from the Materials Project"}, "ground_state": {"method": "r²SCAN+rVV10", "program": "dft", "energy_above_hull_meV_per_atom": 57, "magnetic_order": "none"}, "notes_on_the_results": {"notes": ["The conductivity isn't settled, since at 600 K the calculated widths of its phonons are on average 44.0% of their frequencies, counting none as over 100%, and we trust this perturbation theory only up to 8%. Without four-phonon scattering, whose calculated rates are unsure once they are so high, the mean width would be 22.8%. The fitted force constants give no imaginary phonon.", "The solution itself came to 1.04 W/(m K), as a mean over directions. That and the figures below may be far off, and count as no values. In our tests, crystals that were too anharmonic mostly came out at 0.4 to 0.9 times their measured conductivities, but CuI at 4 times. The force constants were fitted to the forces in 206 randomly displaced supercells, with Born charges found by perturbation theory with r²SCAN.", "By direction, the solution came to 0.95 W/(m K) along a, 1.17 along b and 1.03 along c, and its principal values are 0.90, 1.04 and 1.17. The lowest lies 9° from the normal to b and c.", "The heat capacity is 2.69 MJ/(m³ K). In displacements as large as classical thermal motion's, the cubic forces are 22% of the harmonic ones. The strongest bonds set that figure, which says little of a loosely held atom. Over all the modes, most of which carry little heat, the phonons' widths are on average 44.0% of their frequencies, and would be 22.8% without four-phonon scattering. Four-phonon collisions make 38% of the scattering of those that carry the heat.", "Half of the heat is carried by phonons below 48 cm⁻¹, and nine tenths below 437, in a spectrum that reaches 581. Half is carried by free paths of over 0.75 nm, in modes that hold 2.1% of the heat capacity. Half is carried by phonons that are faster than 2.3 km/s, and half by those that live longer than 0.41 ps. These medians follow whichever modes still carry the heat, so more scattering can raise them.", "By frequency, in steps of 100 cm⁻¹ from zero, the shares of the heat are 63, 7, 10, 8, 8 and 5%. By branch, counted from the lowest at each wavevector, the first 6 carry 11, 27, 20, 3, 2 and 3%, and the other 15 together 34%.", "These are the 8 modes with the largest shares of the heat on this mesh of 1,530 wavevectors, each with its number of equivalent wavevectors, its frequency, speed and lifetime, and their joint share: branch 2 at q = (0, 0, 1/9), ×2, 14 cm⁻¹, 2.8 km/s, 25 ps, 4.9%; branch 3 at q = (0, 0, 1/9), ×2, 21 cm⁻¹, 3.6 km/s, 14 ps, 4.7%; branch 3 at q = (1/5, 0, 0), ×2, 27 cm⁻¹, 3.5 km/s, 6.7 ps, 2.3%; branch 2 at q = (0, 1/17, 0), ×2, 11 cm⁻¹, 1.9 km/s, 23 ps, 2.0%; branch 3 at q = (1/5, 0, −1/9), ×2, 27 cm⁻¹, 3.8 km/s, 4.8 ps, 2.0%; branch 3 at q = (0, 1/17, 1/9), ×4, 32 cm⁻¹, 3.7 km/s, 2.8 ps, 1.7%; branch 2 at q = (1/5, 0, 0), ×2, 13 cm⁻¹, 2.1 km/s, 12 ps, 1.6%; branch 2 at q = (1/5, 1/17, −1/9), ×4, 22 cm⁻¹, 2.4 km/s, 5.4 ps, 1.5%. The modes nearest Γ also stand for the longer waves that the mesh misses, so their shares, and those of the lowest frequencies, depend on the mesh. The four-phonon rates are sampled at random, so the lifetime and share of a mode that is scattered mostly that way can be far off.", "It would be 31% higher without four-phonon scattering, the same with one isotope of each element, and the same by relaxation times, which treat every collision as resisting the flow. Tunnelling between modes gives 64% of it, or 0.67 W/(m K), which is left out of the shares of the heat above. Our own correction for the longest sound waves, which phono3py's mesh samples poorly, gives 4% of the conductivity. In grains of 100 nm, whose walls scatter every phonon, it is 1.00 W/(m K), or 96% as much. That includes 0.67 W/(m K) of tunnelling, which was calculated again with the walls' scattering added to the modes' widths. Of the heat in those grains, tunnelling aside, half is carried below 58 cm⁻¹ and nine tenths below 445, and the lowest three branches carry 53%. With tunnelling, the conductivity within such a grain is 0.91 W/(m K) along a, 1.15 along b and 0.99 along c. Tunnelling isn't calculated again for the mean values without four-phonon scattering and with one isotope of each element, but is held at 0.67 W/(m K).", "By the fitted force constants, the lowest optical mode at Γ is 55 cm⁻¹, moving the atoms mostly along b, with 84% of its kinetic energy on Zn and 10% on O; and the lowest mode of the waves that double the cell, at q = (1, 0, 1/2), is 26 cm⁻¹, moving the atoms mostly along b, with 62% of its kinetic energy on Bi and 36% on Zn. Under 40 cm⁻¹ the fit can be off by tens of cm⁻¹, and can hide a weak instability. A mode can be low because its atoms are heavy, so these shares needn't show which atom is held most loosely.", "At 600 K its phonons are strongly damped. Heat then also shifts their frequencies, which is left out, and can change the value by a third or more.", "A separate calculation of its harmonic spectrum, by frozen waves, found no imaginary mode at its own wavevectors.", "The remaining notes are on the crystal's structure and ground state.", "The crystal's relaxation began in space group P-1 with 14 atoms in the primitive cell, and ended within 0.03 Å of the higher symmetry of space group C2/m."]}, "run_times": {"this_property": ["Drawing of randomly displaced supercells: 2 s on 4 vCPUs (AMD EPYC).", "r²SCAN+rVV10 single point, 196 runs: from 6 s (21 atoms, 2×2×2 k-mesh) to 20 s (35 atoms, 8 k-points) on 4 vCPUs (AMD EPYC), summing to 41 min.", "r²SCAN+rVV10 single point, 14 runs (35 atoms): from 8 s (12 k-points) to 13 s (18 k-points) on 16 vCPUs (AMD EPYC), summing to 2.4 min.", "r²SCAN DFPT permittivity and Born charges with their ground state (7 atoms, 160 k-points, further k-points of its own for the field's response): 14 s on 16 vCPUs (AMD EPYC).", "phono3py and FourPhonon, phonon Boltzmann transport with three-phonon scattering and randomly sampled four-phonon processes, after a fit of force constants to given forces (7 atoms, 1,530 three-phonon q-points): 5.5 min on 16 vCPUs (AMD EPYC).", "Together these used 4.9 vCPU-hours."]}}